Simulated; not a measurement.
{"formula": "Pd8Sn2Bi", "space_group": "Immm", "property": "Mössbauer parameters", "of": {"nucleus": "119Sn"}, "method": {"name": "r²SCAN", "program": "dft", "known_error": "In our tests its isomer shifts missed 27 measured ones by 0.12 mm/s on average, and its splittings were typically a quarter off, and too large for tin(II)."}, "notes": ["The parameters are for atoms at rest. Velocities are for the γ ray of 23.87 keV. The splitting has the sign of eQVzz, for the excited level's tabulated quadrupole moment Q of −132 mb (Stone, IAEA, INDC(NDS)-0833, 2021).", "The isomer shift is against CaSnO₃ or SnO₂, from the density at the nucleus by a straight line that is fitted to the measured shifts of 27 sites. How well it ranks similar crystals hasn't been tested.", "Spin–orbit coupling is left out, which can move the gradients at and beside Sn and Bi. In our tests it moved some heavy elements' by next to nothing, and Bi's in Bi₂Se₃ by over half.", "Where the asymmetry is near 1, the signs and Vzz's axis say little."], "structure": {"cell": {"a": 4.096, "b": 7.494, "c": 12.37}, "sites": [["Pd", "4g", 0, 0.2944, 0], ["Pd", "4i", 0, 0, 0.1572], ["Pd", "8l", 0, 0.2334, 0.3348], ["Sn", "4j", 0.5, 0, 0.3229], ["Bi", "2b", 0, 0.5, 0.5]], "relaxed_in": "r²SCAN", "starting_structure": "a calculated one from the Alexandria database"}, "values": {"sites": {"Sn": {"isomer_shift_mm_per_s": 1.55, "quadrupole_splitting_mm_per_s": 0.3, "Vzz_1e21_V_per_m2": 3.15, "asymmetry": 0.99}}}, "ground_state": {"method": "r²SCAN", "program": "dft", "energy_above_hull_meV_per_atom": 48, "magnetic_order": "none"}, "notes_on_the_results": {"notes": ["At Sn the asymmetry is so near 1 that the quadrupole splitting and Vzz have no sign.", "By Löwdin's projections, Sn's valence shell holds 1.36 s and 2.68 p electrons, of which the p orbital along the axis of Vzz holds 0.86 electrons, and the two across it 0.91 each on average. These counts move charge from anions to cations, so they compare only between sites with like neighbours, and to about 0.03 electron. In our tests an imbalance of under 0.2 electron followed the gradient poorly. In a few test crystals an s electron was worth about +3.6 mm/s of shift, and a p electron −0.4."]}, "run_times": {"this_property": ["r²SCAN single point with electric field gradients (11 atoms, 1,080 k-points): 25 s on 16 vCPUs (Intel Xeon).", "r²SCAN single point with electric field gradients (11 atoms, 480 k-points): 81 s on 4 vCPUs (Intel Xeon).", "r²SCAN single point (11 atoms, 480 k-points): 72 s on 4 vCPUs (Intel Xeon).", "Together these used 17 vCPU-minutes."]}}